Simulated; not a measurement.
{"formula": "Zn2InGa9", "space_group": "I4_1/amd", "property": "Bader charges", "method": {"name": "r²SCAN, with Bader's analysis of the density", "program": "our DFT code", "known_error": "In our tests on over 100 crystals, our DFT code's and VASP's mean charges of an element differed by 0.01 e in the median, and by about 0.3 e at most, in perchlorates, where our DFT code's match a calculation with all the electrons."}, "notes": ["Sites are numbered by element in the order of the structure's list, and are given only where an element's atoms differ by 0.05 e or more.", "A Bader charge is not an oxidation state: in a salt it's usually smaller, and in an alloy it also counts how the atoms share the space.", "Our own script averages the atoms' charges, and gives any maximum of the density on a bond between two like atoms of a non-metal or metalloid to those atoms.", "Electrons between the atoms, as in an electride, count as an atom's unless the density has a maximum there."], "structure": {"origin_choice": 2, "cell": {"a": 10.459, "c": 8.202}, "sites": [["Zn", "8c", 0, 0, 0], ["In", "4b", 0, 0.25, 0.375], ["Ga", "4a", 0, 0.75, 0.125], ["Ga", "32i", 0.123, 0.0526, 0.6576]], "relaxed_in": "r²SCAN", "starting_structure": "a calculated one from the Alexandria database"}, "values": {"mean_charges_e": {"Zn": -0.03, "In": 0.35, "Ga": -0.03}, "charges_of_unlike_sites_e": {"Ga1": 0.07, "Ga2": -0.05}, "mean_basin_volumes_Å3": {"Zn": 16.2, "In": 25.3, "Ga": 18.5}}, "ground_state": {"method": "r²SCAN", "program": "our DFT code", "energy_above_hull_meV_per_atom": 109, "magnetic_order": "none"}, "run_times": {"this_property": ["Our DFT code, r²SCAN single point with Bader charges (24 atoms, 192 k-points): 21 s on 16 vCPUs (Intel Xeon)."]}}